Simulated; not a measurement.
{"formula": "TiMnRhPt", "space_group": "F-43m", "property": "optical response and colour of a metal", "method": {"name": "r²SCAN", "program": "dft", "known_error": "In our tests on 21 metals, its reflectance near 633 nm missed the measured one by 4 percentage points in the median, but by 19 to 28 in copper, TiN and AuAl₂, and in an earlier test by 38 in VN."}, "notes": ["The spectrum is that of independent particles, without local fields or spin–orbit coupling. The free electrons' damping isn't calculated, but taken as 0.1 eV. The transitions between bands are smeared by 0.1 eV, and their lifetimes, which would smooth peaks and dips, are left out.", "A reflectance is a flat surface's at normal incidence, and the colour is that of its mirror reflection in daylight. They and ε are means over polarisations. The film is free-standing and has that mean ε, and the sunlight is AM1.5G. The sphere is far smaller than the wavelength, and a value for a range is a mean over photon energy. The dip is the lowest clear local minimum from 390 to 750 nm, and its place is only rough.", "These are the figures of the magnetic order that is given, and can change much with that order. The plasma energy and colour can be far off if the moments are false.", "The lowest plasmon is taken as the first energy at which ε₁ rises through zero with an ε₂ under 2, or under 5 if that zero is sharp. The strongest peak of energy loss can lie far higher. Over 8 eV ε₁ often grazes zero, so the plasmon can be many eV wide, and another zero could have counted. Its energy hasn't been tested against measurement.", "The remaining notes are on the crystal's structure and ground state.", "r²SCAN can give a metal moments that are too large, or that the real one lacks, and can choose the wrong order."], "caution": "The crystal's structure or ground state is in some doubt; see the notes after the results.", "structure": {"cell": {"a": 6.197}, "sites": [["Ti", "4a", 0, 0, 0], ["Mn", "4b", 0.5, 0.5, 0.5], ["Rh", "4c", 0.25, 0.25, 0.25], ["Pt", "4d", 0.75, 0.75, 0.75]], "relaxed_in": "r²SCAN", "starting_structure": "a calculated one from the Alexandria database"}, "values": {"unscreened_plasma_energy_of_free_electrons_eV": 4.48, "lowest_plasmon_eV": 12.11, "interband_onset_eV": null, "reflectance_percent": {"450 nm": 50, "550 nm": 52, "633 nm": 48, "650 nm": 49}, "permittivity_at_633_nm": {"ε1": 6.3, "ε2": 18}, "dip_in_reflectance": {"wavelength_nm": 610, "reflectance_percent": 47}, "interband_ε2": {"0.5 eV": 61, "0.75 eV": 36, "1 eV": 19, "1.25 eV": 20, "1.5 eV": 22, "2 eV": 18, "3 eV": 20, "5 eV": 10}, "colour_CIELAB": {"L*": 77, "a*": -6, "b*": -1, "C*": 6}, "sunlight_absorbed_by_an_opaque_piece_percent": 44, "daylight_through_a_10_nm_film_percent": 19, "absorption_of_a_small_sphere_in_water_um2_per_um3": {"400 to 700 nm": 11, "700 to 1350 nm": 6.0}, "mean_interband_ε2_from_800_to_2500_nm": 28}, "ground_state": {"method": "r²SCAN", "program": "dft", "energy_above_hull_meV_per_atom": 57, "magnetic_order": "ferromagnetic", "kind_of_order_is_decided_in_this_method": false}, "notes_on_the_results": {"notes": ["The mean ε₁ first rises through zero at 1.16 eV, but with an ε₂ of 20 that is too damped to count as a plasmon. The lowest zero that is sharp, or has little loss, is the plasmon at 12.11 eV.", "Up to 8 eV, the mean ε₂ of the transitions between bands has a local peak of 29 at 2.4 eV. It is already over 1 at 0.3 eV, the lowest energy that is looked at, so no onset is given. A clear window, in which it stays under 1 just above the plasmon, is looked for only where the plasmon lies under 5 eV.", "Between 0.5 and 5 eV, a small sphere of it in water absorbs with its most prominent peak at 2.64 eV, where its cross-section for each volume is 15 μm² per μm³ and ε is 1.3 + 18i. By 5 eV that cross-section has risen further, to 51. The sphere's plasmon needs ε₁ near −3.5 and a small ε₂.", "The remaining notes are on the crystal's structure and ground state.", "The search of magnetic orders also led to another form, with space group I-4m2 and 14.84 Å³ per atom, which is 5 meV per atom lower.", "The magnetic order is undecided, since the lowest states are too close to rank with confidence."]}, "run_times": {"this_property": ["r²SCAN single point with independent-particle optics (4 atoms, 15×15×15 k-mesh, 74 bands, k·p interpolation between the k-points, spin-polarised): 86 s on 4 vCPUs (AMD EPYC)."]}}